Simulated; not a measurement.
{"formula": "Na4Ce3MnS8", "space_group": "R-3m", "property": "orbital make-up of the electronic states", "method": {"name": "r²SCAN, with Löwdin's projections of the states", "program": "our DFT code", "known_error": "In our tests on 61 crystals, our DFT code and VASP agreed within 0.05 eV on a centre and 1 point on a share nine times in ten, but another choice of orbitals often changes a share by 10 to 60% of itself, and typically moves a centre by 0.1 eV, or by 0.3 for an early metal's d and 0.7 for a metal's p."}, "notes": ["Our DFT code projects the states on free atoms' orbitals, made orthogonal by Löwdin's method, and our own script averages over energy, so counts and shares are approximate.", "A shell's centre is the mean energy of the middle 80% of its filled states, over all its element's atoms, and its marks are the means around their 10% and 90% points. Its count includes its share of the bonds, so a formally empty shell has one too.", "Energies are from the Fermi level, and states are counted down to −12 eV, or −17 for Ce 5d and S 3p. A shell may have gaps between its marks, so its centre is a mean and needn't be a level. Weight in a distant band can pull a mark far out, and the centre too.", "Densities of states are of both spins, and are converged to about 5%, except beside narrow peaks and in dips. Those at the Fermi level are averaged over about 0.1 eV, so beside a steep edge they take in its tail.", "Most metals' empty p shells aren't projected on, so their neighbours' counts and shares take in part of that weight.", "The d shell of Ce is wide enough to take in part of the neighbours' states, so its weight in the filled states and at the Fermi level can be too high.", "These states are calculated without spin–orbit coupling, which would split Ce 4f.", "The remaining notes are on the crystal's structure and ground state.", "r²SCAN leaves the 4f electron of trivalent Ce at the Fermi level, which can make an insulator a metal. A partly filled 4f shell has several states in r²SCAN, and a calculation can end in one that is up to 0.1 eV per atom above the lowest.", "Without a U, r²SCAN can turn an insulating sulfide or selenide with moments into a metal, as r²SCAN did GaV₄S₈ in our tests, though most such metals had no gap in HSE06 either.", "r²SCAN can give a metal moments that are too large, or that the real one lacks, and can choose the wrong order."], "caution": "The crystal's structure or ground state is in some doubt; see the notes after the results.", "values": {"filled_shells": {"Ce 5d": {"electrons_per_atom": 1.9, "centre_eV": null, "lower_mark_eV": null, "upper_mark_eV": -2.3}, "Ce 4f": {"electrons_per_atom": 1.1, "centre_eV": -0.74, "lower_mark_eV": -2.5, "upper_mark_eV": 0.0}, "Mn 3d": {"electrons_per_atom": 5.3, "centre_eV": -3.18, "lower_mark_eV": -4.0, "upper_mark_eV": -1.4}, "S 3p": {"electrons_per_atom": 4.8, "centre_eV": -2.65, "lower_mark_eV": -3.9, "upper_mark_eV": -1.7}}, "states_at_the_fermi_level_per_eV_per_atom": 0.85, "mean_states_per_eV_per_atom_in_ranges_from_the_fermi_level": {"−1.5 to 0 eV": 0.17, "−0.3 to 0 eV": 0.39, "0 to 0.3 eV": 0.24, "0 to 1.5 eV": 1.21}, "shares_at_the_fermi_level_percent": {"Ce 4f": 98, "S 3p": 1}, "states_at_the_fermi_level_per_eV_per_atom_of_its_element": {"Ce 5d": 0.018, "Ce 4f": 4.42, "Mn 3d": 0.006, "S 3p": 0.021}}, "structure": {"cell": {"a": 8.069, "c": 19.828}, "sites": [["Na", "3a", 0, 0, 0], ["Na", "9e", 0.5, 0, 0], ["Ce", "9d", 0.5, 0, 0.5], ["Mn", "3b", 0, 0, 0.5], ["S", "6c", 0, 0, 0.2458], ["S", "18h", 0.162, 0.838, 0.5756]], "relaxed_in": "r²SCAN", "starting_structure": "a calculated one from the Alexandria database"}, "ground_state": {"method": "r²SCAN", "program": "our DFT code", "energy_above_hull_meV_per_atom": 16, "magnetic_order": "ferromagnetic", "kind_of_order_is_decided_in_this_method": false}, "notes_on_the_results": {"notes": ["Part of Ce 5d lies far down, among the s bands, which pull its lower mark down to −12.4 eV, and can pull its centre too, which comes out at −4.19 eV, so neither is given as a value.", "Within 1.5 eV of the Fermi level the density of states, per eV and atom and averaged over about 0.1 eV, is highest (4.44) at +1.40 eV. Unaveraged, it is under 0.002, as in a gap or a very light band, from about +0.08 to +0.63 eV.", "The remaining notes are on the crystal's structure and ground state.", "The magnetic order is undecided, since the runs disagree on how the lowest states rank.", "The ground state's Fermi level lies about 0.1 eV above a gap of about 0.4 eV, with 2 electrons between them for every 16 atoms, and less than 0.1 eV below a gap of about 0.7 eV, with 1 hole between them for every 16 atoms."]}, "run_times": {"this_property": ["Our DFT code, r²SCAN single point with density of states (16 atoms, 6×6×6 k-mesh, 12×12×12 k-mesh for the density of states, spin-polarised): 19 min on 16 vCPUs (Intel Xeon)."]}}